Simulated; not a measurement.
{"formula": "NaN3", "space_group": "C2/m", "property": "large polarons", "method": {"name": "r²SCAN, by Fröhlich's model and Feynman's solution of it, from the band masses, the Born charges and the vibrations at Γ", "program": "dft", "known_error": "In our tests on six simple semiconductors and halides, the electrons' coupling lay within 20% of the value that follows from measurements in five (listed by Devreese, arXiv:cond-mat/0004497) and was half of it in CuCl (whose measured phonon we took from memory), and holes, edges of d or f bands and compounds of Pb, Bi or Po weren't tested."}, "notes": ["Masses are in electron masses, at the polar phonons' energy from each band edge, and α is the Fröhlich coupling. The model leaves out short-range forces, which can trap a carrier whatever its α.", "Here k is in the reciprocal vectors of the cell that is given.", "The remaining notes are on the crystal's structure and ground state.", "r²SCAN makes azides too stable beside N₂. So an azide can seem stable though the real one would release energy by giving off N₂.", "The gap in r²SCAN is typically 20 to 30% too narrow, by our tests."], "structure": {"cell": {"a": 6.126, "b": 3.651, "c": 5.2, "beta": 105.74}, "sites": [["Na", "2a", 0, 0, 0], ["N", "2d", 0, 0.5, 0.5], ["N", "4i", 0.3941, 0, 0.2753]], "relaxed_in": "r²SCAN", "starting_structure": "a calculated one from the Materials Project"}, "values": {"electron_frohlich_coupling": 4.74, "electron_polaron_binding_meV": 197, "electron_polaron_mass_m_e": 4.2, "hole_frohlich_coupling": 7.05, "hole_polaron_binding_meV": null, "hole_polaron_mass_m_e": null, "mean_longitudinal_polar_phonon_meV": 40}, "ground_state": {"method": "r²SCAN", "program": "dft", "energy_above_hull_meV_per_atom": 0, "magnetic_order": "none"}, "notes_on_the_results": {"notes": ["ε∞ is 2.33 and ε₀ is 4.64, and 1/ε∞ − 1/ε₀, as a mean over directions, is 0.216. The longitudinal polar modes that screen most lie between 32 and 38 meV.", "Electrons, at the zone-boundary point k = (1, 0, −0.5): the conductivity mass is 1.0, and α uses ⟨√m⟩² = 1.2. Summed over the polar modes, α is 4.74, and with a mean phonon of 39 meV the length √(ħ/2mω) is 8.9 Å. The polaron is bound by 197 meV, and its mass is 4.2. With the band's anisotropy, the coupling adds to the polaron's mass, to first order, as α = 5.49 would in a round band. By direction and band, the masses run from about 0.49 to 2.5 or more, so one mass stands for them only roughly.", "Holes, at the zone-boundary point k = (0, 0, 0.5): the conductivity mass is 2.7, and α uses ⟨√m⟩² = 2.9. Summed over the polar modes, α is 7.05, and with a mean phonon of 40 meV the length √(ħ/2mω) is 5.8 Å. The polaron is bound by 325 meV, and its mass is 58. With the band's anisotropy, the coupling adds to the polaron's mass, to first order, as α = 8.60 would in a round band. By direction and band, the masses run from about 1.3 to 11 or more, so one mass stands for them only roughly. The polaron's binding and mass count as no value, since so strongly coupled a carrier may well trap itself and hop, which a large polaron's model doesn't describe.", "Each band within 0.12 eV of an edge is calculated out to 0.4 Å⁻¹ from it, and interpolated smoothly between the calculated directions. The conductivity mass is from the carriers' mean squared speed in those bands, by Boltzmann's weights. Their kT is set to two fifths of the phonons' energy, so that a parabolic band's current would be carried at that energy.", "For the coupling and the range of masses, a band is taken as a parabola in each direction, which understates α and the polaron's mass where it flattens further out. Where it doesn't reach the phonons' energy, the parabola is fitted where it comes nearest to that, and is rough. In the coupling, a split-off band counts by its Boltzmann factor at 300 K, or is left out if it's over 0.04 eV away and flat in some direction. A polaron's mass is the conductivity mass times the factor that Feynman's whole solution gives for the ellipsoid that best fits its band."]}, "run_times": {"this_property": ["r²SCAN DFPT Γ-point phonons, permittivity and Born charges with their ground state (4 atoms, 192 k-points, further k-points of its own for the field's response): 10 s on 16 vCPUs (Intel Xeon).", "r²SCAN single point with band energies, 2 runs (4 atoms, 192 k-points, bands at 105 k-points): 5 to 6 s each on 4 vCPUs (Intel Xeon).", "Together these used 3.4 vCPU-minutes."]}}